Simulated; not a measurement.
{"formula": "CsSrSmBr6", "space_group": "P-31c", "property": "relaxed structure and formation energy", "method": {"name": "r²SCAN+rVV10", "program": "our DFT code"}, "notes": ["A learned potential took the relaxation's first steps, and DFT finished it. No distortion of lower symmetry was looked for, except any that an order of spins or orbitals brings, so the crystal may be unstable against one.", "The hull is built from a list of measured and predicted phases of these elements, in the same method. Most of those were relaxed by a learned potential and then loosely by DFT, which in a few left the potential's cell as it was.", "Our list of phases has no other structure of this formula, so none was compared.", "Sm is calculated as trivalent, with its 4f electrons held in the core, so their moment and levels are left out. Its PAW file is pslibrary's, regenerated with an added f projector that was set by agreement with VASP.", "Holding 4f in the core leaves false steps in formation energy from one lanthanide to the next. The energy above the hull mostly cancels these steps. A frozen 4f shell overstates the lanthanides' contraction. In our r²SCAN tests against measured cells, insulators' volumes were typically 2% too large with Pr or Nd and 1 to 2% too small with Dy to Tm, against 0.5% too large with Y, La or Lu. Sm's empty 4f level may really lie below the conduction band, and narrow the gap.", "The gap in r²SCAN+rVV10 is usually too narrow, unless a real 4f level lies inside it."], "structure": {"cell": {"a": 7.762, "c": 14.48}, "sites": [["Cs", "2b", 0, 0, 0], ["Sr", "2c", "1/3", "2/3", 0.25], ["Sm", "2d", "2/3", "1/3", 0.25], ["Br", "12i", 0.017, 0.3942, 0.6332]], "relaxed_in": "r²SCAN+rVV10", "before_relaxation": {"source": "a calculated one from the Alexandria database", "space_group": "P-31c", "cell": {"a": 7.839, "c": 15.564}, "sites": [["Cs", "2b", 0, 0, 0], ["Sr", "2c", "1/3", "2/3", 0.25], ["Sm", "2d", "2/3", "1/3", 0.25], ["Br", "12i", 0.0183, 0.3875, 0.6421]]}}, "values": {"formation_energy_eV_per_atom": -2.197, "energy_above_hull_meV_per_atom": 63, "band_gap_eV": 5.03, "gap_is_direct": false, "least_direct_gap_eV": 5.05, "density_g_per_cm3": 3.74, "volume_Å3_per_atom": 41.97, "magnetic_order_without_4f_moments": "none", "dimensions_of_bonding": 3, "is_polar": false, "nearest_neighbours_Å": {"Sm–Br": 2.86, "Sr–Br": 3.03, "Cs–Br": 3.56}, "neighbours": {"Cs": "6 Br at 3.56 Å [CsBr₆ octahedron, angles 87 to 93°]", "Sr": "6 Br at 3.03 Å [SrBr₆ octahedron, angles 78 to 100°]", "Sm": "6 Br at 2.86 Å [SmBr₆ octahedron, angles 84 to 100°]", "Br": "1 Sm at 2.86 Å, 1 Sr at 3.03 Å and 1 Cs at 3.56 Å"}, "lowest_mixture_of_other_formulas": [{"formula": "CsSm2Br7", "space_group": "Pnma", "share_of_atoms": 0.556, "formation_energy_eV_per_atom": -2.178, "structure_is_by_analogy": true}, {"formula": "CsSr2Br5", "space_group": "P2_1/c", "share_of_atoms": 0.444, "formation_energy_eV_per_atom": -2.363, "structure_is_by_analogy": true}], "energy_above_that_mixture_meV_per_atom": 63}, "notes_on_the_results": {"notes": ["Through its 6 Br, Sr shares edges with 3 Sm. Through its 6 Br, Sm shares edges with 3 Sr. That count leaves out Cs.", "The formation energy is relative to bcc Cs, fcc Sr (ferromagnetic in r²SCAN+rVV10, unlike the real metal; the moments lower that metal by about 8 meV per Sr atom), rhombohedral Sm and solid Br₂.", "No moments survive from a start with parallel spins.", "The band gap is indirect, from a point near k = (0.3, 0, 0) to a point near k = (0.24, 0.24, 0.22). At their nearest, the two edges' k-points lie 0.23 Å⁻¹ apart. The least direct gap lies at a point near k = (0.2, 0.2, 0). Here k is in the reciprocal axes of the conventional cell."], "on_the_method": {"known_error": "On compounds with a large volume per atom in our tests, it missed measured formation enthalpies by 0.06 eV per atom and volumes by 1.7% on average. Its competing phases and elements may have used any of our builds. Put on one zero, their energies agreed within 0.13 meV per atom in nine of ten, but about one magnetic run in fifty ended in another state."}}, "run_times": {"relaxation_and_ground_state": ["The learned potential PET-OMat, first guess at the structure, which DFT may not use (18 atoms): 12 s on 4 vCPUs (Intel Xeon).", "Our DFT code, r²SCAN+rVV10 single point (18 atoms, 18 k-points, spin-polarised): 42 s on 4 vCPUs (Intel Xeon).", "Our DFT code, r²SCAN+rVV10 relaxation, 3 runs (18 atoms): from 6 s (75 k-points, 2 steps) to 16 s (18 k-points, 2 steps) on 16 vCPUs, summing to 38 s.", "Our DFT code, r²SCAN+rVV10 single point with band energies, 2 runs (18 atoms, 18 k-points): 21 s (bands at 25 k-points) and 28 s (bands at 31 k-points) on 16 vCPUs (Intel Xeon).", "Together these used 27 vCPU-minutes."]}}